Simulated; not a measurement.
{"formula": "MnPd9Pt2", "space_group": "P4/mmm", "property": "orbital make-up of the electronic states", "method": {"name": "r²SCAN, with Löwdin's projections of the states", "program": "our DFT code", "known_error": "In our tests on 61 crystals, our DFT code and VASP agreed within 0.05 eV on a centre and 1 point on a share nine times in ten, but another choice of orbitals often changes a share by 10 to 60% of itself, and typically moves a centre by 0.1 eV, or by 0.3 for an early metal's d and 0.7 for a metal's p."}, "notes": ["Our DFT code projects the states on free atoms' orbitals, made orthogonal by Löwdin's method, and our own script averages over energy, so counts and shares are approximate.", "A shell's centre is the mean energy of the middle 80% of its filled states, over all its element's atoms, and its marks are the means around their 10% and 90% points. Its count includes its share of the bonds, so a formally empty shell has one too.", "Energies are from the Fermi level, and states are counted down to −12 eV. A shell may have gaps between its marks, so its centre is a mean and needn't be a level. Weight in a distant band can pull a mark far out, and the centre too.", "Densities of states are of both spins, and are converged to about 5%, except beside narrow peaks and in dips. Those at the Fermi level are averaged over about 0.1 eV, so beside a steep edge they take in its tail.", "The rest of the states lies in shells that aren't named, such as most elements' outer s, or in no orbital, as between the atoms. Most metals' empty p shells aren't projected on, so their neighbours' counts and shares take in part of that weight.", "These states are calculated without spin–orbit coupling, which would split Pt 5d.", "The remaining notes are on the crystal's structure and ground state.", "r²SCAN can give a metal moments that are too large, or that the real one lacks, and can choose the wrong order."], "values": {"filled_shells": {"Mn 3d": {"electrons_per_atom": 5.4, "centre_eV": -2.77, "lower_mark_eV": -4.6, "upper_mark_eV": -1.0}, "Pd 4d": {"electrons_per_atom": 9.3, "centre_eV": -2.67, "lower_mark_eV": -4.8, "upper_mark_eV": -0.6}, "Pt 5d": {"electrons_per_atom": 9.0, "centre_eV": -2.9, "lower_mark_eV": -5.1, "upper_mark_eV": -0.5}}, "states_at_the_fermi_level_per_eV_per_atom": 1.12, "mean_states_per_eV_per_atom_in_ranges_from_the_fermi_level": {"−1.5 to 0 eV": 1.64, "−0.3 to 0 eV": 1.48, "0 to 0.3 eV": 0.89, "0 to 1.5 eV": 0.44}, "shares_at_the_fermi_level_percent": {"Pd 4d": 71, "Pt 5d": 21, "Mn 3d": 1, "the rest": 7}, "states_at_the_fermi_level_per_eV_per_atom_of_its_element": {"Mn 3d": 0.17, "Pd 4d": 1.07, "Pt 5d": 1.41}}, "structure": {"cell": {"a": 3.89, "c": 11.867}, "sites": [["Mn", "1a", 0, 0, 0], ["Pd", "1c", 0.5, 0.5, 0], ["Pd", "2e", 0, 0.5, 0.5], ["Pd", "2h", 0.5, 0.5, 0.3302], ["Pd", "4i", 0, 0.5, 0.1642], ["Pt", "2g", 0, 0, 0.3358]], "relaxed_in": "r²SCAN", "starting_structure": "a calculated one from the Alexandria database"}, "ground_state": {"method": "r²SCAN", "program": "our DFT code", "energy_above_hull_meV_per_atom": 19, "magnetic_order": "ferromagnetic"}, "notes_on_the_results": {"notes": ["Within 1.5 eV of the Fermi level the density of states, per eV and atom and averaged over about 0.1 eV, is highest (1.88) at −1.45 eV. Within 1.5 eV of the Fermi level it is lowest (0.23) at +0.70 eV."]}, "run_times": {"this_property": ["Our DFT code, r²SCAN single point with density of states (12 atoms, 243 k-points, 1,734-point k-mesh for the density of states, spin-polarised): 48 s on 16 vCPUs (AMD EPYC)."]}}